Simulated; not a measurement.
{"formula": "MgZnTe2", "space_group": "Cm", "property": "relaxed structure and formation energy", "method": {"name": "r²SCAN+rVV10", "program": "dft", "known_error": "On compounds with a large volume per atom in our tests, it missed measured formation enthalpies by 0.06 eV per atom and volumes by 1.7% on average. Its competing phases and elements may have used any of our builds. Put on one zero, their energies agreed within 0.13 meV per atom in nine of ten, but about one magnetic run in fifty ended in another state."}, "notes": ["A learned potential took the relaxation's first steps, and DFT finished it. No distortion of lower symmetry was looked for, except any that an order of spins or orbitals brings, so the crystal may be unstable against one.", "The values with spin–orbit coupling rest on a further run, with no atom moved. All the others leave it out.", "The hull is built from a list of measured and predicted phases of these elements, in the same method. Most of those were relaxed by a learned potential and then loosely by DFT, which in a few left the potential's cell as it was.", "A label such as Mg1 counts that element's sites, in the structure's order.", "The formation energy is relative to hcp Mg, hcp Zn and trigonal Te.", "The gap in r²SCAN+rVV10 is typically 20 to 30% too narrow, by our tests.", "With spin–orbit coupling a gap in r²SCAN+rVV10 is usually too narrow, so it needn't be nearer the real one than the gap without."], "values": {"formation_energy_eV_per_atom": -0.758, "energy_above_hull_meV_per_atom": 23, "cohesive_energy_eV_per_atom": 2.89, "band_gap_eV": 2.09, "gap_is_direct": true, "least_direct_gap_eV": 2.09, "density_g_per_cm3": 4.66, "volume_Å3_per_atom": 30.72, "magnetic_order": "none", "formation_energy_with_spin_orbit_eV_per_atom": -0.749, "band_gap_with_spin_orbit_eV": 1.84, "least_direct_gap_with_spin_orbit_eV": 1.84, "dimensions_of_bonding": 3, "is_polar": true, "nearest_neighbours_Å": {"Zn–Te": 2.63, "Mg–Te": 2.75}, "neighbours": {"Mg1 and Mg2": "4 Te at 2.75 to 2.80 Å [MgTe₄ tetrahedron, angles 104 to 113°]", "Zn1 and Zn2": "4 Te at 2.63 to 2.68 Å [ZnTe₄ tetrahedron, angles 107 to 114°]", "Te1 and Te3": "2 Zn at 2.66 Å and 2 Mg at 2.77 Å", "Te2": "3 Zn (1 at 2.67 and 2 at 2.68 Å) and 1 Mg at 2.80 Å", "Te4": "1 Zn at 2.63 Å and 3 Mg (2 at 2.75 and 1 at 2.76 Å)"}, "lowest_mixture_of_other_formulas": [{"formula": "MgTe", "space_group": "P6_3mc", "share_of_atoms": 0.5, "formation_energy_eV_per_atom": -1.029, "structure_is_from": "the Materials Project"}, {"formula": "ZnTe", "space_group": "F-43m", "share_of_atoms": 0.5, "formation_energy_eV_per_atom": -0.534, "structure_is_from": "the Materials Project"}], "energy_above_that_mixture_meV_per_atom": 23}, "structure": {"cell": {"a": 16.352, "b": 4.411, "c": 7.682, "beta": 117.47}, "sites": [["Mg", "2a", 0, 0, 0], ["Mg", "2a", 0.2435, 0, 0.9087], ["Zn", "2a", 0.4933, 0, 0.4899], ["Zn", "2a", 0.7493, 0, 0.4176], ["Te", "2a", 0.0528, 0, 0.7055], ["Te", "2a", 0.3096, 0, 0.3157], ["Te", "2a", 0.5658, 0, 0.2431], ["Te", "2a", 0.8096, 0, 0.8002]], "relaxed_in": "r²SCAN+rVV10", "before_relaxation": {"source": "a calculated one from the Alexandria database", "space_group": "Cm", "cell": {"a": 16.581, "b": 4.469, "c": 7.793, "beta": 117.6}, "sites": [["Mg", "2a", 0, 0, 0], ["Mg", "2a", 0.2444, 0, 0.9102], ["Zn", "2a", 0.4936, 0, 0.4911], ["Zn", "2a", 0.7489, 0, 0.418], ["Te", "2a", 0.0536, 0, 0.708], ["Te", "2a", 0.3095, 0, 0.316], ["Te", "2a", 0.5651, 0, 0.2423], ["Te", "2a", 0.8098, 0, 0.8015]]}}, "notes_on_the_results": {"notes": ["Through its 4 Te, each Mg shares corners with 5 Mg (Mg–Te–Mg 104 to 109°) and 7 Zn. Through its 4 Te, each Zn shares corners with 7 Mg and 5 Zn (Zn–Te–Zn 110 to 114°).", "Another structure of this formula, one from Alexandria in space group I-42d, lies 7 meV per atom below the crystal. That structure has a formation energy of −0.766 eV per atom and 30.5 Å³ per atom, and is listed with 8 atoms in its primitive cell. On its own mesh of k-points, that structure's gap is 2.5 eV in r²SCAN+rVV10.", "No moments survive from a start with parallel spins.", "The band gap is direct, at Γ."]}, "run_times": {"relaxation_and_ground_state": ["The learned potential PET-MAD, first guess at the structure, which DFT may not use (8 atoms): 10 s on 4 vCPUs (Intel Xeon).", "r²SCAN+rVV10 single point, 3 runs (8 atoms): from 9 s (24 k-points) to 22 s (160 k-points) on 4 vCPUs (AMD EPYC), summing to 50 s.", "r²SCAN+rVV10 relaxation (8 atoms, 45 k-points, 4 steps): 7 s on 16 vCPUs (AMD EPYC).", "r²SCAN+rVV10 single point with band energies (8 atoms, 45 k-points, bands at 92 k-points): 12 s on 16 vCPUs (AMD EPYC).", "r²SCAN+rVV10 single point with band energies (8 atoms, 45 k-points, bands at 5 k-points): 11 s on 4 vCPUs (AMD EPYC).", "r²SCAN+rVV10+SOC single point with band energies, 2 runs (8 atoms, 24 k-points): 12 s (bands at 9 k-points) and 12 s (with a search for the band edges over many further k-points) on 16 vCPUs (AMD EPYC).", "Together these used 16 vCPU-minutes."]}}